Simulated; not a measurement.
{"step": "HCl* → Cl* + H*", "covered_by": "O*, 8 in the cell, or 8.5 a nm²", "face": "NiAl(110)", "about": "Part of a network of reactions for the thermal atomic layer deposition of NiAl on itself. The slab was cut from the crystal at rev-vdW-DF2's lattice (a = 2.881 Å), and is 6.2 Å thick, with its lowest 50% of atoms held and Al and Ni outermost. In rev-vdW-DF2 it had the lowest surface energy of 8 endings of 5 low-index faces that aren't polar, each in its smallest cell, at chemical potentials midway between those of the film's equilibria with its two neighbouring solids. In rev-vdW-DF2's tests of this slab with Cl, CO and an adatom, a finer k-mesh than the energies' moved an energy of adsorption by up to 0.02 eV (1.2%), a wider cell (where the site was the same) by 0.01 eV (1.1%), and more held layers by 0.04 eV (2.9%), where the percentages are of those energies' mean size.", "method": "Plane-wave PAW DFT in our DFT code. rev-vdW-DF2 made the structures and vibrations, from starts that learned potentials proposed, and r²SCAN+rVV10, optB88-vdW and RPBE are single points on those structures. optB88-vdW is close kin to rev-vdW-DF2, so their agreement shows little. RPBE has no dispersion, so it binds large fragments too weakly, to the slab and to each other. A star marks what is adsorbed. Energies are electronic, with no zero-point energy unless they say so. PET-MAD ran with D3 dispersion. The slab is Al32Ni32, with its lowest 32 atoms held, in a cell of 0.94 nm² by 22.5 Å, with a dipole correction. Its k-mesh is 2×2 shifted for structures and 3×3 for energies, which are extrapolated from a Gaussian smearing of 0.2 eV. Each energy had a search for lower electronic states. rev-vdW-DF2's also tested for a magnet, and the other methods have spin only where it found one. In a bond or a structure the slab's atoms are marked (s) and the layer's (l), and z is from the slab's highest atom under the layer alone. Atoms count as bonded within 1.22 times the sum of their covalent radii plus 0.1 Å, and hollows of different stacking aren't told apart. Wavenumbers are with the slab held still, so by the reduced mass the stretch of a bond to one of its atoms is too low, by up to about half where that atom is much the lighter. The layer is held still too, so the stretch of a heavy atom's bond to one of its light atoms can be several times too low. The layer's copies are spectators, and whatever the equation names is added to them. Every structure has that same count, which stay whole on the slab but are arranged anew, and its energy is taken against the layer alone, as its own search arranged it, which needn't be the lowest way. What is added can squeeze the spectators into the rest of a small cell, which can cost more than on a wide face at this coverage. Only a metal atom that is added, bare or in a complex, may bond to spectators, and not if one of its ligands is their like. Any other bond to one counts as another species, and so as another step. Whether such a layer would form, or last at a process's temperature, isn't tested here. Each reactant and product is at its lowest found, in a cell of its own with the whole layer.", "the_layer_alone_in_rev-vdW-DF2": {"copies_by_their_bonds": {"O to 2 Al and 1 Ni": 8}}, "search": "The learned potential PET-MAD began 18 scans and 40 guesses with the bonds half made, tried tops in 64 further arrangements of the spectators, and refined the lowest. DFT tried 3 of its lowest paths, and a lower one may exist. Moves between sites, of the spectators too, are taken to be faster than the step.", "known_errors": ["Against 15 barriers of small molecules on Ru, Rh, Ir and NiAl, derived from measurements (three are those of functionals that match molecular beams, one of them RPBE), the mean absolute error was 0.41 eV (46% of the mean size) in rev-vdW-DF2, 0.50 (55%) in r²SCAN+rVV10, 0.35 (39%) in optB88-vdW and 0.16 (18%) in RPBE. On average rev-vdW-DF2 put the 7 from the gas 0.56 eV (77%) too low, the 5 splittings on the surface 0.29 eV (31%) too low and the 3 recombinations 0.28 eV (22%) too high. In rev-vdW-DF2, 29 differences between them of over 0.2 eV (0.87 on average) were 58% off, and 86% had the right sign. So rev-vdW-DF2 missed our pass mark (0.2 eV and 25%, with differences under 50% off and 85% right in sign). RPBE met it. Trends between faces are barely tested. No measured case had a halogen, a precursor or a large ligand, or was on Mo or a silicide.", "That check is of clean faces. Among spectators only two values were checked, water's binding among O on Ru and CO's barrier to burning among O on Rh (with 0.44 of a layer, against the measured 0.5), and the mean absolute error was 0.18 eV (20% of the mean size) in rev-vdW-DF2, 0.33 (37%) in r²SCAN+rVV10, 0.18 (21%) in optB88-vdW and 0.27 (30%) in RPBE. These are too few for a pass.", "A lower arrangement may exist. A fragment that is no step's reactant has seldom had such a start.", "Of 161 random states and tops on covered faces, a search twice as long from another seed found one lower by over 0.1 eV for 29 (18%), by 1.12 eV at most, and only a higher one for 25. It found one for 1 of the 2 that had none.", "In 14 random cases with no spin in the narrower cells, VASP's r²SCAN+rVV10 gave the saddles' heights over their two ends within 0.008 eV of this program's on average (1.0% of their mean size), and 0.04 eV at worst."], "outcome": "The top is a saddle that was converged on DFT's forces, with a negative curvature along its mode. DFT relaxations from its two sides gave the structures before and after it. Those could stop at 0.05 eV/Å, so either may be a shelf and no true minimum.", "top_above_the_reactants_eV": {"covered": {"r²SCAN+rVV10": 0.81, "optB88-vdW": 0.59, "RPBE": 0.77}, "clean": {"rev-vdW-DF2": 0.15, "r²SCAN+rVV10": 0.13, "optB88-vdW": 0.19, "RPBE": 0.31}}, "top_above_the_free_molecule_eV": {"covered": {"r²SCAN+rVV10": 0.51, "optB88-vdW": 0.26, "RPBE": 0.87, "signs": "agree"}, "clean": {"rev-vdW-DF2": -0.08, "r²SCAN+rVV10": -0.1, "optB88-vdW": -0.08, "RPBE": 0.31}}, "top_above_the_products_eV": {"covered": {"r²SCAN+rVV10": 1.36, "optB88-vdW": 1.17, "RPBE": 1.1}, "clean": {"rev-vdW-DF2": 1.27, "r²SCAN+rVV10": 1.53, "optB88-vdW": 1.26, "RPBE": 1.06}}, "reaction_energy_eV": {"covered": {"rev-vdW-DF2": -0.48, "r²SCAN+rVV10": -0.56, "optB88-vdW": -0.58, "RPBE": -0.33, "range": "0.25 eV, 51% of their mean size (0.10 eV without RPBE)", "signs": "agree"}, "clean": {"rev-vdW-DF2": -1.12, "r²SCAN+rVV10": -1.4, "optB88-vdW": -1.07, "RPBE": -0.75}}, "rise_of_the_top_from_the_clean_face_eV": {"r²SCAN+rVV10": 0.61, "optB88-vdW": 0.34, "RPBE": 0.56, "signs": "agree"}, "rates": {"about": "By transition-state theory, at kT/h over the highest in free energy of the top and the two sides, with no tunnelling, diffusion or count of equivalent paths. Where two fragments meet, a constant is per site, and is to be multiplied by both coverages. The adsorbate's atoms vibrate harmonically on a rigid slab, with imaginary modes and those under 50 cm⁻¹ raised to that, which understates the entropy of what is loosely bound. They leave out the layer's own vibrations and the entropy of its arrangements.", "°C": [200, 300, 400], "forward": {"rev-vdW-DF2_zero_point_change_to_the_top_eV": -0.04, "rev-vdW-DF2_prefactor_over_the_top_at_300_°C_per_s": "4.8e+11", "log10_rate_constant_per_s": {"rev-vdW-DF2": [4.5, 5.8, 6.6], "r²SCAN+rVV10": [3.6, 5.0, 6.0], "optB88-vdW": [5.9, 6.9, 7.6], "RPBE": [4.0, 5.3, 6.2], "range": [2.3, 1.9, 1.6], "range_without_RPBE": [2.3, 1.9, 1.6]}}, "backward": {"rev-vdW-DF2_zero_point_change_to_the_top_eV": -0.06, "rev-vdW-DF2_prefactor_over_the_top_at_300_°C_per_s": "1.5e+13", "log10_rate_constant_per_s": {"rev-vdW-DF2": [1.1, 3.3, 4.8], "r²SCAN+rVV10": [-0.8, 1.7, 3.5], "optB88-vdW": [1.3, 3.5, 5.0], "RPBE": [2.0, 4.1, 5.5], "range": [2.8, 2.4, 2.0], "range_without_RPBE": [2.1, 1.8, 1.5]}}, "from_the_gas": {"about": "Of an ideal gas that is trapped at every collision, and then either leaves or takes this step, on 15 sites a nm². It assumes a free way to where the path begins, which may be a ready hole in the layer, so the real chance may be orders of magnitude lower.", "collisions_per_site_and_s_at_10_Pa": [13000.0, 12000.0, 11000.0], "log10_chance_per_collision_if_the_way_in_is_free": {"rev-vdW-DF2": [-7.2, -6.3, -5.6], "r²SCAN+rVV10": [-7.8, -6.8, -6.0], "optB88-vdW": [-5.1, -4.6, -4.2], "RPBE": [-11.6, -9.9, -8.7], "range": [6.5, 5.3, 4.5], "range_without_RPBE": [2.7, 2.2, 1.8]}}}, "in_rev-vdW-DF2": {"apart": {"HCl*": "no bond to the slab", "Cl*": "Cl to 2 Al", "H*": "H to 1 Al and 2 Ni"}, "along_the_path": {"before": {"eV_against_the_top_on_the_structures_mesh": -0.01, "parting_Cl1–H2_Å": 1.32, "bonded": "Cl to 1 Al"}, "top": {"eV_against_the_top_on_the_structures_mesh": 0.0, "parting_Cl1–H2_Å": 1.38, "bonded": "Cl to 1 Al"}, "after": {"eV_against_the_top_on_the_structures_mesh": -1.31, "parting_Cl1–H2_Å": 3.56, "bonded": "Cl to 1 Al; H to 2 Ni"}}, "at_the_top": {"bonds_to_the_slab_Å": {"Cl1–Al(s)": [2.57]}, "own_bonds_Å": {"Cl1–H2": 1.38}, "bader_charge_e": -0.15, "bader_charges_e": {"Cl1": -0.4, "H2": 0.25}, "work_function_eV": {"the_layer_alone": 5.76, "with_it": 5.38}, "wavenumbers_cm-1": "35i 60 98 375 444 1810", "to_the_nearest_spectators_Å": ["Cl1–O(l) 3.18", "Cl1–O(l) 3.47", "Cl1–O(l) 3.94"], "structure_Å": "Cl1 0.00 0.00 2.75; H2 -0.12 0.92 1.73; Al(s) 0.83 -1.09 0.58; O(l) 2.46 -0.49 0.80; O(l) 0.83 -2.82 0.90; O(l) -3.43 0.36 0.85"}}, "notes": ["In RPBE the reactant lies above the free molecule at this structure, so barriers and rates from that state mean little there."], "notes_on_the_results": {"doubts": ["Cl*, with the layer, moves an atom of the slab by about 1.08 Å, so it doesn't simply lie on the face as that was cut.", "The top, with the layer, moves an atom of the slab by about 0.98 Å, so it doesn't simply lie on the face as that was cut."]}, "run_times": ["a search for a fragment's layers with the learned potential PET-MAD (80 atoms): 1,300 s on 16 vCPUs (AMD EPYC).", "anneals by molecular dynamics, and relaxations with a learned potential, and not DFT (72 atoms): 71 s on one shared H100.", "relaxations with a learned potential, and not DFT (72 atoms): 1 s on one shared H100.", "rev-vdW-DF2 relaxation of a slab in our DFT code, 5 runs (72 atoms): 26 to 48 s each on 16 vCPUs (AMD EPYC).", "rev-vdW-DF2 single point on a slab in our DFT code, with a search for lower electronic states, 3 runs (72 to 74 atoms): 20 to 265 s each on 16 vCPUs (AMD EPYC, Intel Xeon).", "a search for a fragment's poses with the learned potential PET-MAD (66 atoms): 131 s on 16 vCPUs (AMD EPYC).", "a search for a step's saddles with the learned potential PET-MAD, 2 runs (66 to 74 atoms): 791 to 1,911 s each on 16 vCPUs (AMD EPYC).", "a search for a fragment's poses among spectators with the learned potential PET-MAD (74 atoms): 458 s on 16 vCPUs (Intel Xeon).", "rev-vdW-DF2 search for a saddle and its ends in our DFT code, with the learned potential PET-MAD choosing the steps (74 atoms): 921 s on 16 vCPUs (Intel Xeon).", "r²SCAN+rVV10 single point on a slab in our DFT code, with a search for lower electronic states, 2 runs (72 to 74 atoms): 71 to 80 s each on 16 vCPUs (AMD EPYC).", "optB88-vdW single point on a slab in our DFT code, with a search for lower electronic states, 2 runs (72 to 74 atoms): 22 to 67 s each on 16 vCPUs (AMD EPYC, Intel Xeon).", "RPBE single point on a slab in our DFT code, with a search for lower electronic states, 2 runs (72 to 74 atoms): 17 to 32 s each on 16 vCPUs (AMD EPYC, Intel Xeon).", "rev-vdW-DF2 force constants of an adsorbate by finite differences in our DFT code (74 atoms): 122 s on 16 vCPUs (AMD EPYC)."]}